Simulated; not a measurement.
{"formula": "Tl2Ag2PuTe4", "space_group": "C2/m", "property": "magnetic ordering temperature, exchange couplings and magnons", "method": {"name": "r²SCAN linear response, with a classical Monte Carlo", "program": "The DFT code and UppASD 6.0.2", "known_error": "Our tests had too few crystals with such spins to give its error."}, "notes": ["These values belong to the calculated collinear order, which may well not be the real one, and another order would have others.", "The spins are turned slightly, with all the electrons free to relax, and the energy is mapped on E = −Σ J e·e over pairs of unit vectors, so a positive J favours parallel spins.", "The response is on a k-mesh of 64 points, with 192 empty bands and a smearing of 0.05 eV.", "The Curie–Weiss temperature is much rougher than an ordering temperature, and can have the wrong sign where couplings compete.", "With the same couplings, quantum spins S would have mean-field and Curie–Weiss temperatures (S + 1)/S times as large as these classical ones.", "The remaining notes are on the crystal's structure and ground state.", "A partly filled 5f shell has several states in r²SCAN, and a calculation can end in one that is up to 0.1 eV per atom above the lowest, with another gap and another ranking of the magnetic orders.", "r²SCAN+rVV10 can choose the wrong magnetic order, or give one to a crystal that really has none."], "caution": "Some of these results are doubtful; see the notes after them.", "values": {"neel_temperature_K": null}, "structure": {"cell": {"a": 15.961, "b": 4.425, "c": 8.348, "beta": 111.06}, "sites": [["Tl", "4i", 0.1312, 0, 0.5746], ["Ag", "4i", 0.314, 0, 0.0085], ["Pu", "2a", 0, 0, 0], ["Te", "4i", 0.2021, 0, 0.215], ["Te", "4i", 0.4889, 0, 0.2487]], "relaxed_in": "r²SCAN+rVV10", "starting_structure": "a calculated one from the Alexandria database"}, "ground_state": {"method": "r²SCAN+rVV10", "program": "dft", "energy_above_hull_meV_per_atom": 3, "magnetic_order": "antiferromagnetic"}, "notes_on_the_results": {"notes": ["Because of the f moments of Pu, none of the figures below is given as a value.", "In this calculation it is an insulator, with a gap of 0.17 eV. That is judged on a k-mesh, between whose points so narrow a gap may close. Its spins are Pu 4.26 μB, with what they induce around them. Spin–orbit coupling is left out, and the functional describes the f moments of Pu badly, so what follows may be far from the truth.", "The chief couplings in meV, each with the first atom's number of such neighbours and how their spins lie: Pu–Pu −9.2 (2 at 4.42 Å, opposed), −1.0 (2 at 8.35 Å, opposed), −0.9 (2 at 8.85 Å, parallel), +0.40 (4 at 9.45 Å, parallel), −1.2 (4 at 10.38 Å, half opposed). They are chosen by strength, number and nearness, and the strongest left out is Pu–Pu −0.6 (4 at 12.17 Å, opposed).", "All of one atom's couplings add up to: Pu +20.0 meV. In such a sum each counts as positive where it favours this order. The model fades them out between 7 and 14 Å, and each sum is of the faded ones, though the chief couplings are given whole. In the model, parallel spins lie 22 meV per spin above this order, with the structure held.", "Cooled in UppASD, the model ends in a spiral or canted state, 0.10 meV per spin below this order. That gain is 0.9% of the cooled state's energy. In that state the Pu–Pu pairs at 10.38 Å that are parallel in this order have a mean cosine of −0.23, and the Pu–Pu pairs at 10.38 Å that are opposed in this order have a mean cosine of −0.29.", "In a classical Monte Carlo (UppASD) the cooled state orders at 28 K, against 78 K in mean field. That state isn't the collinear order that was calculated, but is nearly level with it and has no net moment either. The Curie–Weiss temperature is −91 K for these classical spins.", "The remaining notes are on the crystal's structure and ground state.", "The ground state's moments on plutonium are the spins alone, without the orbital moments that spin–orbit coupling brings. The real moments on plutonium, and their order, may be quite different, or they may vanish.", "The ground state's band edges weren't searched for again with spin–orbit coupling, so its gap with that may be too wide.", "In r²SCAN+rVV10, a gap as narrow as this crystal's is often half the real one, or less."]}, "run_times": {"this_property": ["r²SCAN single point (18 atoms, 36 k-points, spin-polarised, light settings): 47 s on 16 vCPUs (Intel Xeon).", "r²SCAN single point with exchange couplings (18 atoms, 4×4×4 k-mesh, spin-polarised): 27 min on 32 vCPUs (Intel Xeon).", "UppASD, classical Heisenberg Monte Carlo temperature scan with the model's ground state (2 spins and 40 couplings per cell, supercells of some thousands of spins): 42 s on 16 vCPUs (AMD EPYC).", "Together these used 15 vCPU-hours."]}}